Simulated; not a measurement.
{"formula": "Ba3As14", "space_group": "P2_1/c", "property": "surface energy and band edges", "of": {"face": "(0 1 1)", "termination": "As, with half a plane of As at 1.15 Å, Ba at 1.44 Å, As at 1.69 Å, As at 2.13 Å and 2 As at 2.69 Å beneath it as cut"}, "method": {"name": "r²SCAN+rVV10 on a slab, with HSE06 for the band edges that are marked so", "program": "dft", "known_error": "In our tests on ten faces, ionisation energies were on average 0.4 eV off in HSE06 and 0.8 in r²SCAN, and up to 1.1 and 1.7 too low (MgO), and seven faces' affinities 0.3 and 0.4 eV off on average, and up to 0.9 and 1.2; the surface energy is untested."}, "notes": ["The band edges are the crystal's own, and leave out the face's states in the gap.", "The cut isn't flat, but goes round some atoms.", "The cut breaks 10.3 Ba–As (3.33 to 3.85 Å) bonds per nm², besides 5.1 Ba–As (4.06 to 4.21 Å) contacts, for the two new faces together.", "The slab is bare and stoichiometric. A learned potential (PET-OMat) chose its cut and starting positions, from which r²SCAN+rVV10 relaxed it, with its middle held. A reconstruction may have been missed.", "The remaining notes are on the crystal's structure and ground state.", "The gap in r²SCAN+rVV10 is typically 20 to 30% too narrow, by our tests."], "values": {"surface_energy_J_per_m2": 0.4, "ionisation_energy_eV": 4.88, "electron_affinity_eV": 3.49, "ionisation_energy_hse06_eV": 5.06, "electron_affinity_hse06_eV": 3.31, "gap_at_face_eV": 1.18, "filled_surface_states_above_valence_top_eV": 0.21, "tensile_surface_stress_averaged_over_directions_N_per_m": 0.3, "outer_atoms_move_out_from_slab_middle_A": {"As": 0.06}}, "structure": {"cell": {"a": 6.866, "b": 13.671, "c": 12.18, "beta": 124.09}, "sites": [["Ba", "2a", 0, 0, 0], ["Ba", "4e", 0.1816, 0.1565, 0.3742], ["As", "4e", 0.0409, 0.1437, 0.639], ["As", "4e", 0.2587, 0.2213, 0.1322], ["As", "4e", 0.2932, 0.5031, 0.1855], ["As", "4e", 0.3155, 0.079, 0.8724], ["As", "4e", 0.3438, 0.7183, 0.7202], ["As", "4e", 0.3539, 0.686, 0.5265], ["As", "4e", 0.3899, 0.5595, 0.8238]], "relaxed_in": "r²SCAN+rVV10", "starting_structure": "a measured one from the Crystallography Open Database", "slab": {"atoms": 102, "thickness_A": 24.3, "surface_cell": {"a": 6.87, "b": 16.99, "gamma": 89.9}}}, "ground_state": {"method": "r²SCAN+rVV10", "program": "dft", "energy_above_hull_meV_per_atom": 0, "magnetic_order": "none"}, "run_times": {"this_property": ["The learned potential PET-OMat, first guess at the structure, which DFT may not use (34 atoms): 8 s on 4 vCPUs (AMD EPYC).", "The learned potential PET-OMat, screening and relaxations of candidate slabs, 3 runs (at most 128 atoms): from 75 s (1 face) to 4.7 min (12 faces) on 16 vCPUs (Intel Xeon), summing to 8.0 min.", "r²SCAN+rVV10 relaxation in a fixed cell, 6 runs (cell with vacuum): from 57 s (68 atoms, 3 k-points, 6 steps) to 4.8 min (102 atoms, 8 k-points, 7 steps) on 16 vCPUs (AMD EPYC), summing to 14 min.", "r²SCAN+rVV10 single point, 15 runs: from 15 s (34 atoms, 18 k-points) to 8.1 min (102 atoms, 32 k-points, cell with vacuum) on 16 vCPUs (AMD EPYC), summing to 25 min.", "r²SCAN+rVV10 single point with band energies, 5 runs: from 11 s (34 atoms, 12 k-points, bands at 1 k-point) to 7.7 min (102 atoms, 15 k-points, bands at 14 k-points, cell with vacuum) on 16 vCPUs (AMD EPYC), summing to 19 min.", "HSE06 single point with band energies (34 atoms, 6 k-points, bands at 6 k-points): 54 s on 32 vCPUs (AMD EPYC).", "HSE06 single point, 2 runs (68 atoms, 2 k-points, cell with vacuum): 2.8 to 3.2 min each on 16 vCPUs (AMD EPYC).", "Together these used 19 vCPU-hours.", "These runs were for 4 cuts of its faces together."]}}